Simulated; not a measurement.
{"formula": "ScInSe3", "space_group": "Cmc2_1", "property": "infrared spectrum", "method": {"name": "r²SCAN+rVV10, from the harmonic vibrations at Γ and the Born charges, with the response to a field in r²SCAN", "program": "dft", "known_error": "In our tests of r²SCAN on 200 measured infrared and Raman lines of 41 crystals, half of the frequencies were within 1.6% and nine in ten within 7%, soft ones worst, but no intensity was compared with a measurement."}, "notes": ["By symmetry, the optical modes are 5A2, seen in Raman spectra alone; and 9A1 + 4B1 + 9B2, seen in both Raman and infrared spectra.", "Only a few kinds of bond are examined in naming a mode's motion, so it may also stretch others.", "The lines are at their harmonic, transverse frequencies. Stability away from Γ wasn't calculated. Intensities are areas, averaged over directions and for a mole of the formula as it's written. A relative one has the largest as 100, and is null where symmetry forbids the line. Brackets give the direction of the field that is absorbed. Only the main shares of the kinetic energy are given."], "caution": "Some of these results are doubtful; see the notes after them.", "values": {"infrared_active_lines": 22, "strongest_line_cm-1": 196, "its_intensity_km_per_mol": 549, "total_intensity_km_per_mol": 1843, "highest_polar_longitudinal_frequency_cm-1": 288, "lines": [{"frequency_cm-1": 10, "symmetry": "A2", "relative_intensity": null, "raman_active": true, "kinetic_energy": "In 60%, Se 39%"}, {"frequency_cm-1": 31, "symmetry": "B2 (∥ b)", "relative_intensity": 0, "raman_active": true, "kinetic_energy": "In 47%, Se 47%"}, {"frequency_cm-1": 43, "symmetry": "A1 (∥ c)", "relative_intensity": 1, "raman_active": true, "kinetic_energy": "In 64%, Se 29%"}, {"frequency_cm-1": 48, "symmetry": "B1 (∥ a)", "relative_intensity": 7, "raman_active": true, "kinetic_energy": "Se 55%, In 36%"}, {"frequency_cm-1": 68, "symmetry": "B2 (∥ b)", "relative_intensity": 2, "raman_active": true, "kinetic_energy": "In 48%, Se 31%, Sc 21%"}, {"frequency_cm-1": 69, "symmetry": "A2", "relative_intensity": null, "raman_active": true, "kinetic_energy": "Se 64%, Sc 33%"}, {"frequency_cm-1": 74, "symmetry": "A1 (∥ c)", "relative_intensity": 3, "raman_active": true, "kinetic_energy": "Se 69%, In 25%"}, {"frequency_cm-1": 104, "symmetry": "A1 (∥ c)", "relative_intensity": 7, "raman_active": true, "kinetic_energy": "Se 81%"}, {"frequency_cm-1": 106, "symmetry": "A2", "relative_intensity": null, "raman_active": true, "kinetic_energy": "Se 97%"}, {"frequency_cm-1": 106, "symmetry": "B2 (∥ b)", "relative_intensity": 0, "raman_active": true, "kinetic_energy": "Se 87%"}, {"frequency_cm-1": 109, "symmetry": "A1 (∥ c)", "relative_intensity": 0, "raman_active": true, "kinetic_energy": "Se 79%, Sc 16%"}, {"frequency_cm-1": 112, "symmetry": "B1 (∥ a)", "relative_intensity": 16, "raman_active": true, "kinetic_energy": "Se 89%"}, {"frequency_cm-1": 141, "symmetry": "B2 (∥ b)", "relative_intensity": 3, "raman_active": true, "kinetic_energy": "Se 94%", "motion": "stretches In–Se"}, {"frequency_cm-1": 147, "symmetry": "A1 (∥ c)", "relative_intensity": 0, "raman_active": true, "kinetic_energy": "Se 96%", "motion": "stretches Sc–Se"}, {"frequency_cm-1": 181, "symmetry": "B2 (∥ b)", "relative_intensity": 0, "raman_active": true, "kinetic_energy": "Se 96%"}, {"frequency_cm-1": 187, "symmetry": "B1 (∥ a)", "relative_intensity": 59, "raman_active": true, "kinetic_energy": "Se 62%, In 34%", "motion": "stretches In–Se"}, {"frequency_cm-1": 188, "symmetry": "A2", "relative_intensity": null, "raman_active": true, "kinetic_energy": "Se 64%, In 36%", "motion": "stretches In–Se"}, {"frequency_cm-1": 191, "symmetry": "A1 (∥ c)", "relative_intensity": 16, "raman_active": true, "kinetic_energy": "Se 79%", "motion": "stretches In–Se"}, {"frequency_cm-1": 191, "symmetry": "B2 (∥ b)", "relative_intensity": 2, "raman_active": true, "kinetic_energy": "Se 81%", "motion": "stretches In–Se"}, {"frequency_cm-1": 193, "symmetry": "B1 (∥ a)", "relative_intensity": 77, "raman_active": true, "kinetic_energy": "Sc 64%, Se 34%", "motion": "stretches Sc–Se"}, {"frequency_cm-1": 194, "symmetry": "A2", "relative_intensity": null, "raman_active": true, "kinetic_energy": "Sc 65%, Se 35%", "motion": "stretches Sc–Se"}, {"frequency_cm-1": 196, "symmetry": "A1 (∥ c)", "relative_intensity": 100, "raman_active": true, "kinetic_energy": "Se 52%, In 30%, Sc 18%", "motion": "stretches In–Se and Sc–Se"}, {"frequency_cm-1": 200, "symmetry": "B2 (∥ b)", "relative_intensity": 0, "raman_active": true, "kinetic_energy": "Se 58%, In 29%", "motion": "stretches In–Se"}, {"frequency_cm-1": 227, "symmetry": "A1 (∥ c)", "relative_intensity": 16, "raman_active": true, "kinetic_energy": "Sc 46%, Se 34%, In 20%", "motion": "stretches Sc–Se"}, {"frequency_cm-1": 238, "symmetry": "B2 (∥ b)", "relative_intensity": 9, "raman_active": true, "kinetic_energy": "Sc 57%, Se 25%, In 19%", "motion": "stretches Sc–Se"}, {"frequency_cm-1": 275, "symmetry": "B2 (∥ b)", "relative_intensity": 18, "raman_active": true, "kinetic_energy": "Sc 74%, Se 22%", "motion": "stretches Sc–Se"}, {"frequency_cm-1": 279, "symmetry": "A1 (∥ c)", "relative_intensity": 0, "raman_active": true, "kinetic_energy": "Sc 73%, Se 21%", "motion": "stretches Sc–Se"}]}, "structure": {"cell": {"a": 3.884, "b": 19.191, "c": 6.852}, "sites": [["Sc", "4a", 0, 0.1662, 0], ["In", "4a", 0, 0.3608, 0.0144], ["Se", "4a", 0, 0.0838, 0.3145], ["Se", "4a", 0, 0.2454, 0.6566], ["Se", "4a", 0, 0.4135, 0.3617]], "relaxed_in": "r²SCAN+rVV10", "starting_structure": "a calculated one from the Alexandria database"}, "ground_state": {"method": "r²SCAN+rVV10", "program": "dft", "energy_above_hull_meV_per_atom": 62, "magnetic_order": "none"}, "notes_on_the_results": {"notes": ["The Born charges, as means over directions and each element's atoms, are 3.56 for Sc, 3.23 for In and −2.26 for Se. A line's dipole needn't follow from the mean Born charges, since their principal values run from 1.91 to 4.56 for Sc, from 1.99 to 3.85 for In and from −3.26 to −0.82 for Se.", "The lowest vibration at Γ, at 10 cm⁻¹, is too near zero to tell whether the crystal would distort.", "In this method a strain lowers the structure's energy, so it is mechanically unstable, and these values are for it undistorted.", "The remaining notes are on the crystal's structure and ground state.", "At its size, the gap in r²SCAN+rVV10 is typically 20 to 40% too narrow, by our tests, and can be under half the real one."]}, "run_times": {"this_property": ["r²SCAN+rVV10 finite-difference Γ-point phonons with their ground state (10 atoms, 135 k-points): 1.9 min on 16 vCPUs (AMD EPYC).", "r²SCAN DFPT permittivity and Born charges with their ground state (10 atoms, 135 k-points, further k-points of its own for the field's response): 49 s on 16 vCPUs (Intel Xeon).", "Together these used 44 vCPU-minutes."]}}